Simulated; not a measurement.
{"material": "amorphous InPrO₃ on GaN", "family": "amorphous insulators on GaN and silicon carbide", "design": {"channel": "GaN", "host": "In", "guest": "Pr", "share": 0.5, "nitrogen": 0}, "what": "one periodic stack of amorphous InPrO₃ and GaN(0001), with two interfaces", "formula": "Ga120In22Pr22H18N120O75", "method": "Quenched from the melt with the learned potential PET-MAD, and partly relaxed in r²SCAN (our DFT code) with the channel's inner planes held. The barriers use this stack's line-up, HSE06 edges for the channel, and dielectric-dependent PBE0 edges for the vibrating glass. The channel is two mirrored halves, whose backs are capped with hydrogen and face each other across a gap.", "check_against_measurements": {"summary": "Barriers for holes were compared with 18 photoemission values from three groups, mostly of simple oxides on GaN. A change of insulator within one group's values was 0.63 eV off, against 1.03 eV for predicting no change, but among the metal oxides alone it was hardly better than predicting no change. Barriers for electrons failed the same check (1.6 eV off, no better than no change), and oxynitrides, the interface's own dipole and the other properties are unchecked.", "properties": {"barrier for holes": {"bar": "missed, with an error in a change of 0.63 eV, where 0.5 was allowed and predicting no change gives 1.03", "least_change_taken_as_resolved": "0.65 eV"}}, "failed": {"barrier for electrons": "an error in a change of 1.63 eV, against a bar of 0.50 and 1.60 for predicting no change"}}, "known_limit": "Against 12 measured cases on GaN and SiC, ten of this method's conduction edges were within about 0.8 eV, as often high as low. MgO's was about 3 eV too low, and that of an oxide of Al and Ti 1.5 eV too high. So a change in the barrier for electrons between insulators was no better than predicting none. Where our DFT code holds a lanthanide's 4f shell in the core, it uses pslibrary's PAW files with an added f projector. That projector was set by agreement with VASP, so a repeat in VASP isn't wholly independent.", "caveats": ["The learned potential treated Pr as La. DFT has Pr with its 4f shell in the core, so the edges leave out any 4f levels.", "By our own rule, a cell is partly crystallised if its cations' strongest Bragg peak is over half a perfect crystal's. Glassy ones have 0.15 to 0.4 of it, and some lie between.", "The hybrid's gaps of these glasses can miss those of real films by about 2 eV either way. Silica's is 9.9 eV against a measured 8.9 (Afanas'ev and Stesmans, 2000), and MgO's barriers on GaN are 2.3 eV for holes and 0.1 for electrons, against a measured 1.2 and 2.8 (Supardan and colleagues, 2019)."], "quench_ps": 13.8, "partly_crystallised": false, "strongest_bragg_peak_of_the_cations": 0.268, "barriers_ev": {"electrons": 0.158, "holes": 0.518}, "r2scan_gap_at_one_k_point_ev": 1.885, "largest_force_left_ev_angstrom": 0.193, "structure_from_learned_potential": {"lattice_angstrom": [[9.567, 5.524, 0.0], [-9.567, 5.524, 0.0], [0.0, 0.0, 48.528]], "sites_fractional": [["Ga", 0.0059, 0.5, 0.5819], ["Ga", 0.1664, 0.832, 0.5791], ["Ga", 0.0054, 0.004, 0.579], ["Ga", 0.1791, 0.3362, 0.5776], ["Ga", 0.3351, 0.6682, 0.5795], ["Ga", 0.3406, 0.1718, 0.5791], ["Ga", 0.5044, 0.5009, 0.5786], ["Ga", 0.6689, 0.838, 0.5754], ["Ga", 0.5006, 0.9984, 0.5699], ["Ga", 0.6688, 0.3346, 0.5796], ["Ga", 0.8371, 0.6687, 0.5696], ["Ga", 0.8334, 0.164, 0.5802], ["N", 0.1676, 0.6665, 0.5658], ["N", 0.3333, 0.0001, 0.5651], ["N", 0.1725, 0.1656, 0.5647], ["N", 0.3417, 0.5065, 0.5646], ["N", 0.4989, 0.8317, 0.563], ["N", 0.5053, 0.336, 0.5649], ["N", 0.6694, 0.6692, 0.5641], ["N", 0.8391, 0.0032, 0.5647], ["N", 0.6693, 0.1675, 0.5651], ["N", 0.8388, 0.5007, 0.5656], ["N", 0.0035, 0.8372, 0.5643], ["N", 0.0033, 0.332, 0.5668], ["Ga", 0.1665, 0.666, 0.5256], ["Ga", 0.3312, 0.0003, 0.5241], ["Ga", 0.1674, 0.1668, 0.5248], ["Ga", 0.3343, 0.501, 0.5248], ["Ga", 0.4987, 0.8308, 0.5231], ["Ga", 0.5004, 0.3336, 0.5249], ["Ga", 0.6647, 0.6662, 0.5235], ["Ga", 0.8352, 0.0016, 0.5247], ["Ga", 0.6694, 0.1687, 0.5241], ["Ga", 0.8347, 0.4978, 0.5244], ["Ga", 0.0026, 0.8364, 0.5237], ["Ga", 0.0008, 0.3334, 0.5259], ["N", 0.0, 0.5, 0.5115], ["N", 0.1667, 0.8333, 0.5115], ["N", 0.0, 0.0, 0.5115], ["N", 0.1667, 0.3333, 0.5115], ["N", 0.3333, 0.6667, 0.5115], ["N", 0.3333, 0.1667, 0.5115], ["N", 0.5, 0.5, 0.5115], ["N", 0.6667, 0.8333, 0.5115], ["N", 0.5, 0.0, 0.5115], ["N", 0.6667, 0.3333, 0.5115], ["N", 0.8333, 0.6667, 0.5115], ["N", 0.8333, 0.1667, 0.5115], ["Ga", 0.0, 0.5, 0.4711], ["Ga", 0.1667, 0.8333, 0.4711], ["Ga", 0.0, 0.0, 0.4711], ["Ga", 0.1667, 0.3333, 0.4711], ["Ga", 0.3333, 0.6667, 0.4711], ["Ga", 0.3333, 0.1667, 0.4711], ["Ga", 0.5, 0.5, 0.4711], ["Ga", 0.6667, 0.8333, 0.4711], ["Ga", 0.5, 0.0, 0.4711], ["Ga", 0.6667, 0.3333, 0.4711], ["Ga", 0.8333, 0.6667, 0.4711], ["Ga", 0.8333, 0.1667, 0.4711], ["N", 0.1667, 0.6667, 0.4579], ["N", 0.3333, 1.0, 0.4579], ["N", 0.1667, 0.1667, 0.4579], ["N", 0.3333, 0.5, 0.4579], ["N", 0.5, 0.8333, 0.4579], ["N", 0.5, 0.3333, 0.4579], ["N", 0.6667, 0.6667, 0.4579], ["N", 0.8333, 1.0, 0.4579], ["N", 0.6667, 0.1667, 0.4579], ["N", 0.8333, 0.5, 0.4579], ["N", 0.0, 0.8333, 0.4579], ["N", 1.0, 0.3333, 0.4579], ["Ga", 0.1667, 0.6667, 0.4176], ["Ga", 0.3333, 1.0, 0.4176], ["Ga", 0.1667, 0.1667, 0.4176], ["Ga", 0.3333, 0.5, 0.4176], ["Ga", 0.5, 0.8333, 0.4176], ["Ga", 0.5, 0.3333, 0.4176], ["Ga", 0.6667, 0.6667, 0.4176], ["Ga", 0.8333, 1.0, 0.4176], ["Ga", 0.6667, 0.1667, 0.4176], ["Ga", 0.8333, 0.5, 0.4176], ["Ga", 0.0, 0.8333, 0.4176], ["Ga", 1.0, 0.3333, 0.4176], ["N", 0.0, 0.5, 0.4044], ["N", 0.1667, 0.8333, 0.4044], ["N", 0.0, 0.0, 0.4044], ["N", 0.1667, 0.3333, 0.4044], ["N", 0.3333, 0.6667, 0.4044], ["N", 0.3333, 0.1667, 0.4044], ["N", 0.5, 0.5, 0.4044], ["N", 0.6667, 0.8333, 0.4044], ["N", 0.5, 0.0, 0.4044], ["N", 0.6667, 0.3333, 0.4044], ["N", 0.8333, 0.6667, 0.4044], ["N", 0.8333, 0.1667, 0.4044], ["Ga", 0.0, 0.5, 0.3641], ["Ga", 0.1667, 0.8333, 0.3641], ["Ga", 0.0, 0.0, 0.3641], ["Ga", 0.1667, 0.3333, 0.3641], ["Ga", 0.3333, 0.6667, 0.3641], ["Ga", 0.3333, 0.1667, 0.3641], ["Ga", 0.5, 0.5, 0.3641], ["Ga", 0.6667, 0.8333, 0.3641], ["Ga", 0.5, 0.0, 0.3641], ["Ga", 0.6667, 0.3333, 0.3641], ["Ga", 0.8333, 0.6667, 0.3641], ["Ga", 0.8333, 0.1667, 0.3641], ["N", 0.1667, 0.6667, 0.3509], ["N", 0.3333, 1.0, 0.3509], ["N", 0.1667, 0.1667, 0.3509], ["N", 0.3333, 0.5, 0.3509], ["N", 0.5, 0.8333, 0.3509], ["N", 0.5, 0.3333, 0.3509], ["N", 0.6667, 0.6667, 0.3509], ["N", 0.8333, 1.0, 0.3509], ["N", 0.6667, 0.1667, 0.3509], ["N", 0.8333, 0.5, 0.3509], ["N", 0.0, 0.8333, 0.3509], ["N", 1.0, 0.3333, 0.3509], ["H", 0.3333, 1.0, 0.3299], ["H", 0.1667, 0.1667, 0.3299], ["H", 0.3333, 0.5, 0.3299], ["H", 0.5, 0.8333, 0.3299], ["H", 0.6667, 0.6667, 0.3299], ["H", 0.6667, 0.1667, 0.3299], ["H", 0.8333, 0.5, 0.3299], ["H", 0.0, 0.8333, 0.3299], ["H", 1.0, 0.3333, 0.3299], ["Ga", 0.994, 0.4975, 0.9991], ["Ga", 0.1671, 0.8281, 0.9989], ["Ga", 0.0039, 0.0019, 0.9991], ["Ga", 0.1659, 0.3399, 0.0014], ["Ga", 0.3377, 0.6674, 0.0011], ["Ga", 0.3376, 0.1592, 0.9996], ["Ga", 0.4899, 0.4906, 0.9996], ["Ga", 0.669, 0.8317, 0.0003], ["Ga", 0.5038, 0.9957, 0.9987], ["Ga", 0.663, 0.335, 0.9985], ["Ga", 0.8292, 0.664, 0.9976], ["Ga", 0.8328, 0.1653, 0.0085], ["N", 0.1641, 0.6609, 0.0126], ["N", 0.3353, 0.9926, 0.013], ["N", 0.1707, 0.1692, 0.012], ["N", 0.3328, 0.5004, 0.0147], ["N", 0.505, 0.8343, 0.0139], ["N", 0.4978, 0.3282, 0.0135], ["N", 0.662, 0.6608, 0.0122], ["N", 0.837, 0.9996, 0.0138], ["N", 0.6657, 0.1676, 0.0125], ["N", 0.8299, 0.4996, 0.0126], ["N", 0.9992, 0.8318, 0.0116], ["N", 0.9967, 0.3341, 0.0145], ["Ga", 0.1664, 0.6661, 0.053], ["Ga", 0.3333, 0.9987, 0.0531], ["Ga", 0.1678, 0.167, 0.0529], ["Ga", 0.3343, 0.5006, 0.0541], ["Ga", 0.5006, 0.8337, 0.0536], ["Ga", 0.4996, 0.3328, 0.0533], ["Ga", 0.6661, 0.665, 0.0528], ["Ga", 0.8339, 0.9977, 0.0546], ["Ga", 0.6638, 0.167, 0.054], ["Ga", 0.8328, 0.5003, 0.0528], ["Ga", 0.9998, 0.8324, 0.0525], ["Ga", 0.0018, 0.3359, 0.0548], ["N", 0.0, 0.5, 0.0667], ["N", 0.1667, 0.8333, 0.0667], ["N", 0.0, 0.0, 0.0667], ["N", 0.1667, 0.3333, 0.0667], ["N", 0.3333, 0.6667, 0.0667], ["N", 0.3333, 0.1667, 0.0667], ["N", 0.5, 0.5, 0.0667], ["N", 0.6667, 0.8333, 0.0667], ["N", 0.5, 0.0, 0.0667], ["N", 0.6667, 0.3333, 0.0667], ["N", 0.8333, 0.6667, 0.0667], ["N", 0.8333, 0.1667, 0.0667], ["Ga", 0.0, 0.5, 0.107], ["Ga", 0.1667, 0.8333, 0.107], ["Ga", 0.0, 0.0, 0.107], ["Ga", 0.1667, 0.3333, 0.107], ["Ga", 0.3333, 0.6667, 0.107], ["Ga", 0.3333, 0.1667, 0.107], ["Ga", 0.5, 0.5, 0.107], ["Ga", 0.6667, 0.8333, 0.107], ["Ga", 0.5, 0.0, 0.107], ["Ga", 0.6667, 0.3333, 0.107], ["Ga", 0.8333, 0.6667, 0.107], ["Ga", 0.8333, 0.1667, 0.107], ["N", 0.1667, 0.6667, 0.1202], ["N", 0.3333, 1.0, 0.1202], ["N", 0.1667, 0.1667, 0.1202], ["N", 0.3333, 0.5, 0.1202], ["N", 0.5, 0.8333, 0.1202], ["N", 0.5, 0.3333, 0.1202], ["N", 0.6667, 0.6667, 0.1202], ["N", 0.8333, 1.0, 0.1202], ["N", 0.6667, 0.1667, 0.1202], ["N", 0.8333, 0.5, 0.1202], ["N", 0.0, 0.8333, 0.1202], ["N", 1.0, 0.3333, 0.1202], ["Ga", 0.1667, 0.6667, 0.1606], ["Ga", 0.3333, 1.0, 0.1606], ["Ga", 0.1667, 0.1667, 0.1606], ["Ga", 0.3333, 0.5, 0.1606], ["Ga", 0.5, 0.8333, 0.1606], ["Ga", 0.5, 0.3333, 0.1606], ["Ga", 0.6667, 0.6667, 0.1606], ["Ga", 0.8333, 1.0, 0.1606], ["Ga", 0.6667, 0.1667, 0.1606], ["Ga", 0.8333, 0.5, 0.1606], ["Ga", 0.0, 0.8333, 0.1606], ["Ga", 1.0, 0.3333, 0.1606], ["N", 0.0, 0.5, 0.1737], ["N", 0.1667, 0.8333, 0.1737], ["N", 0.0, 0.0, 0.1737], ["N", 0.1667, 0.3333, 0.1737], ["N", 0.3333, 0.6667, 0.1737], ["N", 0.3333, 0.1667, 0.1737], ["N", 0.5, 0.5, 0.1737], ["N", 0.6667, 0.8333, 0.1737], ["N", 0.5, 0.0, 0.1737], ["N", 0.6667, 0.3333, 0.1737], ["N", 0.8333, 0.6667, 0.1737], ["N", 0.8333, 0.1667, 0.1737], ["Ga", 0.0, 0.5, 0.2141], ["Ga", 0.1667, 0.8333, 0.2141], ["Ga", 0.0, 0.0, 0.2141], ["Ga", 0.1667, 0.3333, 0.2141], ["Ga", 0.3333, 0.6667, 0.2141], ["Ga", 0.3333, 0.1667, 0.2141], ["Ga", 0.5, 0.5, 0.2141], ["Ga", 0.6667, 0.8333, 0.2141], ["Ga", 0.5, 0.0, 0.2141], ["Ga", 0.6667, 0.3333, 0.2141], ["Ga", 0.8333, 0.6667, 0.2141], ["Ga", 0.8333, 0.1667, 0.2141], ["N", 0.1667, 0.6667, 0.2273], ["N", 0.3333, 1.0, 0.2273], ["N", 0.1667, 0.1667, 0.2273], ["N", 0.3333, 0.5, 0.2273], ["N", 0.5, 0.8333, 0.2273], ["N", 0.5, 0.3333, 0.2273], ["N", 0.6667, 0.6667, 0.2273], ["N", 0.8333, 1.0, 0.2273], ["N", 0.6667, 0.1667, 0.2273], ["N", 0.8333, 0.5, 0.2273], ["N", 0.0, 0.8333, 0.2273], ["N", 1.0, 0.3333, 0.2273], ["H", 0.3333, 1.0, 0.2483], ["H", 0.1667, 0.1667, 0.2483], ["H", 0.3333, 0.5, 0.2483], ["H", 0.5, 0.8333, 0.2483], ["H", 0.6667, 0.6667, 0.2483], ["H", 0.6667, 0.1667, 0.2483], ["H", 0.8333, 0.5, 0.2483], ["H", 0.0, 0.8333, 0.2483], ["H", 1.0, 0.3333, 0.2483], ["O", 0.512, 0.4674, 0.8572], ["In", 0.3812, 0.3486, 0.6436], ["O", 0.4939, 0.7083, 0.7166], ["In", 0.9747, 0.2219, 0.8836], ["O", 0.9305, 0.088, 0.8027], ["O", 0.6027, 0.9761, 0.6759], ["O", 0.1714, 0.3761, 0.9021], ["O", 0.9325, 0.8962, 0.7191], ["O", 0.3316, 0.9667, 0.6618], ["O", 0.3844, 0.2997, 0.9016], ["O", 0.8188, 0.1443, 0.6181], ["O", 0.4635, 0.9634, 0.8522], ["O", 0.7005, 0.5955, 0.7127], ["O", 0.8179, 0.6626, 0.9594], ["In", 0.0013, 0.7067, 0.809], ["O", 0.1503, 0.3649, 0.9647], ["O", 0.6423, 0.0689, 0.7997], ["Pr", 0.1784, 0.692, 0.6496], ["O", 0.0209, 0.7628, 0.765], ["In", 0.2438, 0.867, 0.7683], ["O", 0.3588, 0.6786, 0.9638], ["O", 0.7181, 0.7572, 0.6565], ["O", 0.9269, 0.3401, 0.7917], ["O", 0.7894, 0.5803, 0.8019], ["O", 0.3829, 0.8351, 0.9117], ["Pr", 0.5591, 0.5563, 0.8124], ["In", 0.5363, 0.5681, 0.7396], ["O", 0.6128, 0.2892, 0.8222], ["O", 0.7817, 0.0078, 0.7483], ["Pr", 0.5886, 0.1501, 0.6494], ["O", 0.2206, 0.3417, 0.614], ["O", 0.2063, 0.1805, 0.664], ["In", 0.2995, 0.5462, 0.7005], ["Pr", 0.7171, 0.8629, 0.6999], ["O", 0.3312, 0.1281, 0.962], ["O", 0.7955, 0.0547, 0.8603], ["Pr", 0.2456, 0.8139, 0.8729], ["O", 0.4921, 0.6284, 0.9112], ["O", 0.3197, 0.6302, 0.86], ["In", 0.9535, 0.2007, 0.7656], ["O", 0.1019, 0.4375, 0.6784], ["O", 0.5406, 0.5175, 0.616], ["O", 0.1703, 0.8158, 0.9607], ["O", 0.5413, 0.4166, 0.7671], ["Pr", 0.4155, 0.9301, 0.7071], ["O", 0.9123, 0.0787, 0.673], ["Pr", 0.0012, 0.8178, 0.9312], ["In", 0.931, 0.3758, 0.7038], ["In", 0.8276, 0.1764, 0.825], ["O", 0.0171, 0.4975, 0.6193], ["O", 0.0097, 0.007, 0.6171], ["In", 0.5169, 0.6795, 0.6364], ["O", 0.6933, 0.9126, 0.9094], ["O", 0.379, 0.5246, 0.6624], ["O", 0.7758, 0.3388, 0.6755], ["O", 0.6979, 0.8554, 0.963], ["O", 0.6503, 0.3383, 0.9604], ["O", 0.9517, 0.3464, 0.8529], ["In", 0.8213, 0.961, 0.6373], ["O", 0.228, 0.6992, 0.6995], ["Pr", 0.7642, 0.5363, 0.6454], ["O", 0.8826, 0.2172, 0.9237], ["Pr", 0.1771, 0.5554, 0.9348], ["Pr", 0.6204, 0.5262, 0.9321], ["O", 0.8597, 0.72, 0.8898], ["Pr", 0.9975, 0.7258, 0.7153], ["Pr", 0.7363, 0.3817, 0.7786], ["O", 0.0738, 0.6553, 0.9066], ["O", 0.2328, 0.9588, 0.7287], ["O", 0.3495, 0.6902, 0.6167], ["O", 0.0923, 0.1625, 0.8548], ["O", 0.9689, 0.6666, 0.6689], ["Pr", 0.3559, 0.2065, 0.7465], ["In", 0.8037, 0.3355, 0.9388], ["O", 0.9743, 0.4843, 0.9611], ["Pr", 0.8877, 0.8969, 0.8564], ["In", 0.851, 0.0205, 0.9369], ["In", 0.6022, 0.9057, 0.7725], ["O", 0.5538, 0.3557, 0.665], ["O", 0.1459, 0.8348, 0.616], ["In", 0.2113, 0.1249, 0.8827], ["O", 0.6899, 0.3388, 0.6163], ["O", 0.3341, 0.0692, 0.7877], ["In", 0.5245, 0.8091, 0.9381], ["O", 0.428, 0.8833, 0.755], ["O", 0.1982, 0.7238, 0.8014], ["Pr", 0.1529, 0.5066, 0.8244], ["O", 0.1064, 0.1264, 0.7604], ["O", 0.5307, 0.1984, 0.7228], ["O", 0.8504, 0.4619, 0.7308], ["O", 0.6251, 0.7267, 0.7725], ["Pr", 0.8993, 0.8898, 0.7718], ["O", 0.0171, 0.8998, 0.8173], ["O", 0.0102, 0.0512, 0.905], ["Pr", 0.2291, 0.2452, 0.9422], ["In", 0.9047, 0.56, 0.8804], ["Pr", 0.548, 0.2892, 0.8678], ["In", 0.4673, 0.0734, 0.8181], ["Pr", 0.1877, 0.1662, 0.8122], ["O", 0.0083, 0.2767, 0.7265], ["In", 0.6551, 0.3899, 0.7053], ["O", 0.6487, 0.8527, 0.6119], ["O", 0.0093, 0.0189, 0.9609], ["O", 0.3679, 0.1741, 0.6165], ["Pr", 0.5659, 0.8399, 0.8701], ["Pr", 0.0362, 0.2972, 0.6406], ["O", 0.0339, 0.6403, 0.8473], ["In", 0.364, 0.484, 0.8818], ["O", 0.2898, 0.4124, 0.8096], ["O", 0.328, 0.1217, 0.8479], ["O", 0.673, 0.7718, 0.8361], ["O", 0.7407, 0.4014, 0.9021], ["In", 0.1974, 0.0169, 0.6393], ["O", 0.34, 0.3997, 0.7226], ["O", 0.5263, 0.9946, 0.9606], ["In", 0.3511, 0.9718, 0.9407], ["O", 0.2284, 0.9743, 0.9058], ["O", 0.4509, 0.4463, 0.9629], ["Pr", 0.0829, 0.1311, 0.7061]]}, "structure_after_r2scan": {"lattice_angstrom": [[9.567, 5.524, 0.0], [-9.567, 5.524, 0.0], [0.0, 0.0, 48.528]], "sites_fractional": [["Ga", 0.0051, 0.5003, 0.5824], ["Ga", 0.1645, 0.8323, 0.5796], ["Ga", 0.0014, 0.003, 0.579], ["Ga", 0.1754, 0.3366, 0.5784], ["Ga", 0.3329, 0.6708, 0.5807], ["Ga", 0.3388, 0.1724, 0.5797], ["Ga", 0.5031, 0.5027, 0.5799], ["Ga", 0.6674, 0.8378, 0.5757], ["Ga", 0.5002, 0.999, 0.5709], ["Ga", 0.6685, 0.3373, 0.5802], ["Ga", 0.8372, 0.6695, 0.5701], ["Ga", 0.8333, 0.1651, 0.5806], ["N", 0.1662, 0.6674, 0.566], ["N", 0.3328, 0.0012, 0.5655], ["N", 0.1703, 0.1661, 0.5652], ["N", 0.3399, 0.5077, 0.5656], ["N", 0.4977, 0.8321, 0.5633], ["N", 0.5036, 0.3376, 0.5654], ["N", 0.6683, 0.6687, 0.5645], ["N", 0.8366, 0.0034, 0.5646], ["N", 0.6686, 0.1694, 0.5656], ["N", 0.8384, 0.5013, 0.5657], ["N", 0.0025, 0.8382, 0.5641], ["N", 0.002, 0.3329, 0.5666], ["Ga", 0.1665, 0.666, 0.5259], ["Ga", 0.3312, 0.0004, 0.5245], ["Ga", 0.1673, 0.167, 0.5252], ["Ga", 0.3342, 0.5014, 0.5255], ["Ga", 0.4984, 0.8309, 0.5235], ["Ga", 0.5002, 0.334, 0.5254], ["Ga", 0.6645, 0.666, 0.5239], ["Ga", 0.8349, 0.0017, 0.5248], ["Ga", 0.6693, 0.1689, 0.5246], ["Ga", 0.8348, 0.4979, 0.5247], ["Ga", 0.0024, 0.8364, 0.5239], ["Ga", 0.0007, 0.3335, 0.5261], ["N", 0.0, 0.5, 0.5115], ["N", 0.1667, 0.8333, 0.5115], ["N", 0.0, 0.0, 0.5115], ["N", 0.1667, 0.3333, 0.5115], ["N", 0.3333, 0.6667, 0.5115], ["N", 0.3333, 0.1667, 0.5115], ["N", 0.5, 0.5, 0.5115], ["N", 0.6667, 0.8333, 0.5115], ["N", 0.5, 0.0, 0.5115], ["N", 0.6667, 0.3333, 0.5115], ["N", 0.8333, 0.6667, 0.5115], ["N", 0.8333, 0.1667, 0.5115], ["Ga", 0.0, 0.5, 0.4711], ["Ga", 0.1667, 0.8333, 0.4711], ["Ga", 0.0, 0.0, 0.4711], ["Ga", 0.1667, 0.3333, 0.4711], ["Ga", 0.3333, 0.6667, 0.4711], ["Ga", 0.3333, 0.1667, 0.4711], ["Ga", 0.5, 0.5, 0.4711], ["Ga", 0.6667, 0.8333, 0.4711], ["Ga", 0.5, 0.0, 0.4711], ["Ga", 0.6667, 0.3333, 0.4711], ["Ga", 0.8333, 0.6667, 0.4711], ["Ga", 0.8333, 0.1667, 0.4711], ["N", 0.1667, 0.6667, 0.4579], ["N", 0.3333, 1.0, 0.4579], ["N", 0.1667, 0.1667, 0.4579], ["N", 0.3333, 0.5, 0.4579], ["N", 0.5, 0.8333, 0.4579], ["N", 0.5, 0.3333, 0.4579], ["N", 0.6667, 0.6667, 0.4579], ["N", 0.8333, 1.0, 0.4579], ["N", 0.6667, 0.1667, 0.4579], ["N", 0.8333, 0.5, 0.4579], ["N", 0.0, 0.8333, 0.4579], ["N", 1.0, 0.3333, 0.4579], ["Ga", 0.1667, 0.6667, 0.4176], ["Ga", 0.3333, 1.0, 0.4176], ["Ga", 0.1667, 0.1667, 0.4176], ["Ga", 0.3333, 0.5, 0.4176], ["Ga", 0.5, 0.8333, 0.4176], ["Ga", 0.5, 0.3333, 0.4176], ["Ga", 0.6667, 0.6667, 0.4176], ["Ga", 0.8333, 1.0, 0.4176], ["Ga", 0.6667, 0.1667, 0.4176], ["Ga", 0.8333, 0.5, 0.4176], ["Ga", 0.0, 0.8333, 0.4176], ["Ga", 1.0, 0.3333, 0.4176], ["N", 0.0, 0.5, 0.4044], ["N", 0.1667, 0.8333, 0.4044], ["N", 0.0, 0.0, 0.4044], ["N", 0.1667, 0.3333, 0.4044], ["N", 0.3333, 0.6667, 0.4044], ["N", 0.3333, 0.1667, 0.4044], ["N", 0.5, 0.5, 0.4044], ["N", 0.6667, 0.8333, 0.4044], ["N", 0.5, 0.0, 0.4044], ["N", 0.6667, 0.3333, 0.4044], ["N", 0.8333, 0.6667, 0.4044], ["N", 0.8333, 0.1667, 0.4044], ["Ga", 0.0, 0.5, 0.3641], ["Ga", 0.1667, 0.8333, 0.3641], ["Ga", 0.0, 0.0, 0.3641], ["Ga", 0.1667, 0.3333, 0.3641], ["Ga", 0.3333, 0.6667, 0.3641], ["Ga", 0.3333, 0.1667, 0.3641], ["Ga", 0.5, 0.5, 0.3641], ["Ga", 0.6667, 0.8333, 0.3641], ["Ga", 0.5, 0.0, 0.3641], ["Ga", 0.6667, 0.3333, 0.3641], ["Ga", 0.8333, 0.6667, 0.3641], ["Ga", 0.8333, 0.1667, 0.3641], ["N", 0.1667, 0.6667, 0.3509], ["N", 0.3333, 1.0, 0.3509], ["N", 0.1667, 0.1667, 0.3509], ["N", 0.3333, 0.5, 0.3509], ["N", 0.5, 0.8333, 0.3509], ["N", 0.5, 0.3333, 0.3509], ["N", 0.6667, 0.6667, 0.3509], ["N", 0.8333, 1.0, 0.3509], ["N", 0.6667, 0.1667, 0.3509], ["N", 0.8333, 0.5, 0.3509], ["N", 0.0, 0.8333, 0.3509], ["N", 1.0, 0.3333, 0.3509], ["H", 0.3333, 1.0, 0.3299], ["H", 0.1667, 0.1667, 0.3299], ["H", 0.3333, 0.5, 0.3299], ["H", 0.5, 0.8333, 0.3299], ["H", 0.6667, 0.6667, 0.3299], ["H", 0.6667, 0.1667, 0.3299], ["H", 0.8333, 0.5, 0.3299], ["H", 0.0, 0.8333, 0.3299], ["H", 1.0, 0.3333, 0.3299], ["Ga", 0.9919, 0.4964, 0.9989], ["Ga", 0.1652, 0.8272, 0.9986], ["Ga", 0.0032, 0.0025, 0.9984], ["Ga", 0.1645, 0.3397, 0.0011], ["Ga", 0.3366, 0.6672, 0.0009], ["Ga", 0.3361, 0.1584, 0.9998], ["Ga", 0.489, 0.4895, 0.9991], ["Ga", 0.6677, 0.8323, 0.9997], ["Ga", 0.5021, 0.9954, 0.9981], ["Ga", 0.6618, 0.335, 0.9986], ["Ga", 0.8266, 0.6636, 0.9973], ["Ga", 0.8322, 0.1651, 0.0078], ["N", 0.1627, 0.6601, 0.0126], ["N", 0.3338, 0.9914, 0.0131], ["N", 0.1695, 0.1693, 0.0121], ["N", 0.3322, 0.5002, 0.0145], ["N", 0.5041, 0.8345, 0.0137], ["N", 0.4968, 0.3276, 0.0138], ["N", 0.6603, 0.6613, 0.012], ["N", 0.8359, 0.9992, 0.0136], ["N", 0.6647, 0.167, 0.0124], ["N", 0.829, 0.5001, 0.0126], ["N", 0.9976, 0.8317, 0.0114], ["N", 0.9958, 0.334, 0.0146], ["Ga", 0.1661, 0.666, 0.0528], ["Ga", 0.3332, 0.9984, 0.053], ["Ga", 0.1676, 0.167, 0.0526], ["Ga", 0.3342, 0.5006, 0.0538], ["Ga", 0.5006, 0.8338, 0.0533], ["Ga", 0.4994, 0.3328, 0.0533], ["Ga", 0.6657, 0.6651, 0.0525], ["Ga", 0.8339, 0.9977, 0.0542], ["Ga", 0.6637, 0.1669, 0.0536], ["Ga", 0.8327, 0.5006, 0.0527], ["Ga", 0.9995, 0.8324, 0.0522], ["Ga", 0.0015, 0.3358, 0.0546], ["N", 0.0, 0.5, 0.0667], ["N", 0.1667, 0.8333, 0.0667], ["N", 0.0, 0.0, 0.0667], ["N", 0.1667, 0.3333, 0.0667], ["N", 0.3333, 0.6667, 0.0667], ["N", 0.3333, 0.1667, 0.0667], ["N", 0.5, 0.5, 0.0667], ["N", 0.6667, 0.8333, 0.0667], ["N", 0.5, 0.0, 0.0667], ["N", 0.6667, 0.3333, 0.0667], ["N", 0.8333, 0.6667, 0.0667], ["N", 0.8333, 0.1667, 0.0667], ["Ga", 0.0, 0.5, 0.107], ["Ga", 0.1667, 0.8333, 0.107], ["Ga", 0.0, 0.0, 0.107], ["Ga", 0.1667, 0.3333, 0.107], ["Ga", 0.3333, 0.6667, 0.107], ["Ga", 0.3333, 0.1667, 0.107], ["Ga", 0.5, 0.5, 0.107], ["Ga", 0.6667, 0.8333, 0.107], ["Ga", 0.5, 0.0, 0.107], ["Ga", 0.6667, 0.3333, 0.107], ["Ga", 0.8333, 0.6667, 0.107], ["Ga", 0.8333, 0.1667, 0.107], ["N", 0.1667, 0.6667, 0.1202], ["N", 0.3333, 1.0, 0.1202], ["N", 0.1667, 0.1667, 0.1202], ["N", 0.3333, 0.5, 0.1202], ["N", 0.5, 0.8333, 0.1202], ["N", 0.5, 0.3333, 0.1202], ["N", 0.6667, 0.6667, 0.1202], ["N", 0.8333, 1.0, 0.1202], ["N", 0.6667, 0.1667, 0.1202], ["N", 0.8333, 0.5, 0.1202], ["N", 0.0, 0.8333, 0.1202], ["N", 1.0, 0.3333, 0.1202], ["Ga", 0.1667, 0.6667, 0.1606], ["Ga", 0.3333, 1.0, 0.1606], ["Ga", 0.1667, 0.1667, 0.1606], ["Ga", 0.3333, 0.5, 0.1606], ["Ga", 0.5, 0.8333, 0.1606], ["Ga", 0.5, 0.3333, 0.1606], ["Ga", 0.6667, 0.6667, 0.1606], ["Ga", 0.8333, 1.0, 0.1606], ["Ga", 0.6667, 0.1667, 0.1606], ["Ga", 0.8333, 0.5, 0.1606], ["Ga", 0.0, 0.8333, 0.1606], ["Ga", 1.0, 0.3333, 0.1606], ["N", 0.0, 0.5, 0.1737], ["N", 0.1667, 0.8333, 0.1737], ["N", 0.0, 0.0, 0.1737], ["N", 0.1667, 0.3333, 0.1737], ["N", 0.3333, 0.6667, 0.1737], ["N", 0.3333, 0.1667, 0.1737], ["N", 0.5, 0.5, 0.1737], ["N", 0.6667, 0.8333, 0.1737], ["N", 0.5, 0.0, 0.1737], ["N", 0.6667, 0.3333, 0.1737], ["N", 0.8333, 0.6667, 0.1737], ["N", 0.8333, 0.1667, 0.1737], ["Ga", 0.0, 0.5, 0.2141], ["Ga", 0.1667, 0.8333, 0.2141], ["Ga", 0.0, 0.0, 0.2141], ["Ga", 0.1667, 0.3333, 0.2141], ["Ga", 0.3333, 0.6667, 0.2141], ["Ga", 0.3333, 0.1667, 0.2141], ["Ga", 0.5, 0.5, 0.2141], ["Ga", 0.6667, 0.8333, 0.2141], ["Ga", 0.5, 0.0, 0.2141], ["Ga", 0.6667, 0.3333, 0.2141], ["Ga", 0.8333, 0.6667, 0.2141], ["Ga", 0.8333, 0.1667, 0.2141], ["N", 0.1667, 0.6667, 0.2273], ["N", 0.3333, 1.0, 0.2273], ["N", 0.1667, 0.1667, 0.2273], ["N", 0.3333, 0.5, 0.2273], ["N", 0.5, 0.8333, 0.2273], ["N", 0.5, 0.3333, 0.2273], ["N", 0.6667, 0.6667, 0.2273], ["N", 0.8333, 1.0, 0.2273], ["N", 0.6667, 0.1667, 0.2273], ["N", 0.8333, 0.5, 0.2273], ["N", 0.0, 0.8333, 0.2273], ["N", 1.0, 0.3333, 0.2273], ["H", 0.3333, 1.0, 0.2483], ["H", 0.1667, 0.1667, 0.2483], ["H", 0.3333, 0.5, 0.2483], ["H", 0.5, 0.8333, 0.2483], ["H", 0.6667, 0.6667, 0.2483], ["H", 0.6667, 0.1667, 0.2483], ["H", 0.8333, 0.5, 0.2483], ["H", 0.0, 0.8333, 0.2483], ["H", 1.0, 0.3333, 0.2483], ["O", 0.4937, 0.4584, 0.8572], ["In", 0.3598, 0.3492, 0.6445], ["O", 0.4827, 0.7184, 0.7186], ["In", 0.9601, 0.2424, 0.882], ["O", 0.8947, 0.1055, 0.8036], ["O", 0.5824, 0.0217, 0.6823], ["O", 0.1627, 0.3788, 0.9008], ["O", 0.8857, 0.9015, 0.7222], ["O", 0.3135, 0.977, 0.6616], ["O", 0.3709, 0.2856, 0.9019], ["O", 0.8189, 0.1464, 0.6182], ["O", 0.4427, 0.0102, 0.8602], ["O", 0.6791, 0.5872, 0.716], ["O", 0.8075, 0.6604, 0.9594], ["In", 0.9738, 0.7234, 0.8109], ["O", 0.1467, 0.3621, 0.9646], ["O", 0.5711, 0.0003, 0.8089], ["Pr", 0.1567, 0.6917, 0.651], ["O", 0.9804, 0.7722, 0.7661], ["In", 0.2025, 0.8796, 0.7677], ["O", 0.3554, 0.6783, 0.9638], ["O", 0.6918, 0.775, 0.6619], ["O", 0.8965, 0.3518, 0.793], ["O", 0.7596, 0.5894, 0.8061], ["O", 0.3794, 0.83, 0.9116], ["Pr", 0.5291, 0.5697, 0.8153], ["In", 0.52, 0.58, 0.7417], ["O", 0.6209, 0.2643, 0.8224], ["O", 0.7372, 0.0175, 0.7512], ["Pr", 0.5584, 0.1604, 0.6499], ["O", 0.2058, 0.3398, 0.615], ["O", 0.1818, 0.1807, 0.6643], ["In", 0.2894, 0.5594, 0.701], ["Pr", 0.69, 0.9088, 0.703], ["O", 0.3243, 0.1224, 0.9626], ["O", 0.7738, 0.0826, 0.8613], ["Pr", 0.2266, 0.8059, 0.8752], ["O", 0.4687, 0.6061, 0.9142], ["O", 0.3093, 0.6463, 0.859], ["In", 0.9231, 0.2126, 0.7662], ["O", 0.0834, 0.4522, 0.6794], ["O", 0.5314, 0.5218, 0.6177], ["O", 0.1647, 0.8105, 0.9608], ["O", 0.5142, 0.4304, 0.7717], ["Pr", 0.3748, 0.9525, 0.7079], ["O", 0.8935, 0.0868, 0.6736], ["Pr", 0.9931, 0.8103, 0.9307], ["In", 0.912, 0.3837, 0.7045], ["In", 0.7738, 0.1836, 0.8247], ["O", 0.0141, 0.4952, 0.6197], ["O", 0.9943, 0.9959, 0.6171], ["In", 0.5042, 0.6837, 0.6381], ["O", 0.689, 0.8948, 0.9063], ["O", 0.3597, 0.525, 0.663], ["O", 0.7536, 0.353, 0.6768], ["O", 0.6939, 0.8624, 0.9624], ["O", 0.6473, 0.3379, 0.9609], ["O", 0.9339, 0.3838, 0.8566], ["In", 0.8132, 0.9623, 0.6385], ["O", 0.2331, 0.7162, 0.6972], ["Pr", 0.7397, 0.5323, 0.6478], ["O", 0.8713, 0.2092, 0.9228], ["Pr", 0.172, 0.5497, 0.9352], ["Pr", 0.6196, 0.5213, 0.9304], ["O", 0.8373, 0.6972, 0.8925], ["Pr", 0.9316, 0.7215, 0.7171], ["Pr", 0.7175, 0.4073, 0.7798], ["O", 0.0592, 0.6419, 0.9073], ["O", 0.191, 0.9841, 0.7279], ["O", 0.344, 0.7032, 0.6178], ["O", 0.0565, 0.1523, 0.8581], ["O", 0.9486, 0.6754, 0.67], ["Pr", 0.3277, 0.2277, 0.7516], ["In", 0.7948, 0.3294, 0.9384], ["O", 0.9677, 0.476, 0.9612], ["Pr", 0.8563, 0.8882, 0.863], ["In", 0.8464, 0.0137, 0.9349], ["In", 0.5501, 0.8961, 0.7726], ["O", 0.5259, 0.3504, 0.6669], ["O", 0.1369, 0.8356, 0.6161], ["In", 0.1923, 0.1184, 0.8829], ["O", 0.6837, 0.3491, 0.617], ["O", 0.297, 0.0755, 0.7894], ["In", 0.52, 0.7984, 0.9366], ["O", 0.3833, 0.8887, 0.754], ["O", 0.1681, 0.7353, 0.8005], ["Pr", 0.1264, 0.5236, 0.8239], ["O", 0.0761, 0.1364, 0.7624], ["O", 0.4985, 0.207, 0.7285], ["O", 0.8296, 0.4641, 0.7327], ["O", 0.5988, 0.7341, 0.7748], ["Pr", 0.8597, 0.9029, 0.7751], ["O", 0.9745, 0.9074, 0.8195], ["O", 0.9932, 0.0135, 0.9055], ["Pr", 0.2366, 0.2484, 0.9424], ["In", 0.892, 0.5414, 0.8796], ["Pr", 0.527, 0.2751, 0.8688], ["In", 0.4264, 0.0653, 0.8194], ["Pr", 0.1453, 0.1685, 0.8145], ["O", 0.9705, 0.2628, 0.7255], ["In", 0.627, 0.3821, 0.7076], ["O", 0.6468, 0.8473, 0.6121], ["O", 0.0074, 0.0202, 0.9605], ["O", 0.3577, 0.1757, 0.6174], ["Pr", 0.5532, 0.8796, 0.8686], ["Pr", 0.0256, 0.3007, 0.6431], ["O", 0.0221, 0.6659, 0.8483], ["In", 0.3557, 0.4957, 0.8801], ["O", 0.2586, 0.4201, 0.8127], ["O", 0.3011, 0.1372, 0.8454], ["O", 0.6435, 0.7732, 0.8412], ["O", 0.7186, 0.3882, 0.9024], ["In", 0.1776, 0.0182, 0.639], ["O", 0.3184, 0.413, 0.7256], ["O", 0.5212, 0.9934, 0.9603], ["In", 0.3446, 0.9669, 0.9404], ["O", 0.2192, 0.9691, 0.906], ["O", 0.4481, 0.4391, 0.963], ["Pr", 0.0615, 0.1219, 0.7083]]}, "definitions": "The barrier for holes is the channel's valence edge less the insulator's, and that for electrons is the insulator's conduction edge less the channel's. By our own rule, the glass's valence edge passes over one filled level for every 20 anions, which in oxides usually puts it 0.2 to 0.7 eV under the highest, and with nitrogen can put it further. Its conduction edge passes over up to as many empty levels that are spread over fewer than ten atoms.", "run_times": ["r²SCAN and HSE06 on the channel's crystal in our DFT code (4 atoms): 11 s on 16 vCPUs (Intel Xeon).", "melt, quench and vibrations of the glass with PET-MAD, 6 runs (105 atoms): 906 to 2,257 s each on 4 vCPUs (AMD EPYC, Intel Xeon).", "r²SCAN relaxation of the glass in our DFT code, 6 runs (105 atoms): 140 to 1,167 s each on 16 vCPUs (AMD EPYC, Intel Xeon).", "levels of the glass in our DFT code, once with HSE06 and twice with dielectric-dependent PBE0, 6 runs (105 atoms): 323 to 586 s each on 16 vCPUs (AMD EPYC, Intel Xeon).", "melt and quench of the insulator on the channel with PET-MAD, 10 runs (287 atoms): 722 to 1,549 s each on 16 vCPUs (AMD EPYC, Intel Xeon).", "r²SCAN relaxation of the stack in our DFT code, 10 runs (377 atoms): 422 to 838 s each on 16 vCPUs (AMD EPYC, Intel Xeon)."]}